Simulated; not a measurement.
{"formula": "PaTeI2", "space_group": "Cm", "property": "effective masses", "method": {"name": "r²SCAN+rVV10 without spin–orbit coupling or phonons, as the bare bands' conductivity masses, averaged over each edge's carriers at 300 K", "program": "The DFT code and BoltzTraP2 26.3.1"}, "notes": ["The layers lie in the ab plane.", "A carrier's mass is the harmonic mean over directions.", "The distance to the next band is the least at one k-point, among the states within 0.1 eV of the edge.", "A density-of-states mass is that of one band with both spins which would hold as many carriers.", "The moments are held in their order, which a real crystal may have lost at 300 K. Another order, even of nearly the same energy, can halve or double a heavy mass.", "Values are capped at 50 mₑ. A heavier mass is only rough, and the interpolation's noise can make it far too light.", "In reality an actinide's 5f bands are much changed by spin–orbit coupling and by correlation, which are left out, so the figures for any edge that is made of them are only a rough guide.", "Coordinates of k are in the reciprocal axes of the conventional cell.", "The remaining notes are on the crystal's structure and ground state.", "Few compounds of Pa have been made, so a missing competing phase is likelier than usual.", "A partly filled 5f shell has several states in r²SCAN, and a calculation can end in one that is up to 0.1 eV per atom above the lowest, with another gap and another ranking of the magnetic orders.", "r²SCAN puts the filled 5f levels of protactinium too high and the empty ones too low, so the real gap may be much wider than r²SCAN's, as it was by 1.5 to 2 eV in our tests of three dioxides.", "r²SCAN+rVV10 can choose the wrong magnetic order, or give one to a crystal that really has none."], "caution": "Some of these results are doubtful; see the notes after them.", "structure": {"cell": {"a": 11.173, "b": 3.936, "c": 7.758, "beta": 113.57}, "sites": [["Pa", "2a", 0, 0, 0], ["Te", "2a", 0.2916, 0, 0.0006], ["I", "2a", 0.4779, 0, 0.6783], ["I", "2a", 0.6567, 0, 0.3217]], "relaxed_in": "r²SCAN+rVV10", "starting_structure": "a calculated one from the Alexandria database"}, "values": {"electron_mass_mₑ": 11, "electron_masses_by_direction_mₑ": {"along a": 7.5, "along b": 7.8, "normal to the ab plane": "over 50"}, "electron_mass_within_layers_mₑ": 7.6, "electron_density_of_states_mass_mₑ": 8.4, "effective_density_of_conduction_states_at_300_K_per_cm3": 6.1e+20, "conduction_bottom_at": "near k = (0, 0.29, 0.5)", "distance_to_the_next_conduction_band_of_its_spin_eV": 0.0, "distance_to_the_conduction_bottom_of_the_other_spin_eV": 0.24, "hole_mass_mₑ": 1.6, "hole_masses_by_direction_mₑ": {"along b": 0.7, "along a": 2.3, "normal to the ab plane": "over 50"}, "hole_mass_within_layers_mₑ": 1.1, "hole_density_of_states_mass_mₑ": 2.1, "effective_density_of_valence_states_at_300_K_per_cm3": 7.8e+19, "valence_top_at": "near k = (0.02, 0, 0.26)", "distance_to_the_next_valence_band_of_its_spin_eV": 0.99, "distance_to_the_valence_top_of_the_other_spin_eV": 0.56}, "ground_state": {"method": "r²SCAN+rVV10", "program": "dft", "energy_above_hull_meV_per_atom": 100, "magnetic_order": "ferromagnetic", "kind_of_order_is_decided_in_this_method": false}, "notes_on_the_results": {"notes": ["Electrons, whose edge lies at a point near k = (0, 0.29, 0.5): 7.49 mₑ along a, 7.76 along b and 96 normal to the ab plane, with a harmonic mean of 11.0. Within the layers the mass runs from 7.49 mₑ along a to 7.76 along b, with a harmonic mean of 7.62. Their density-of-states mass, that of one band with both spins which would hold as many carriers as all their valleys do, is 8.37 mₑ. At the edge's own wavevector, the next band of its spin lies 0.24 eV higher. Among the states within 0.1 eV of the edge, that vertical distance falls to zero. The other spin's edge lies about 0.24 eV higher.", "Holes, whose edge lies at a point near k = (0.02, 0, 0.26): 0.70 mₑ along b, 2.34 along a and 53 normal to the ab plane, with a harmonic mean of 1.59. Within the layers the mass runs from 0.70 mₑ along b to 2.34 along a, with a harmonic mean of 1.07. Their density-of-states mass, that of one band with both spins which would hold as many carriers as all their valleys do, is 2.13 mₑ. At the edge's own wavevector, the next band of its spin lies 1.13 eV lower. Among the states within 0.1 eV of the edge, that vertical distance falls to about 0.99 eV. The other spin's edge lies about 0.56 eV lower.", "HSE06 puts the conduction bottom at zone-boundary point k = (1, 0, 0), so the electrons' masses may differ from these.", "HSE06 puts the valence top at zone-boundary point k = (1, 0, −0.5), so the holes' masses may differ from these.", "The remaining notes are on the crystal's structure and ground state.", "The ground state's moments on protactinium are the spins alone, without the orbital moments that spin–orbit coupling brings. The real moments on protactinium, and their order, may be quite different, or they may vanish.", "The magnetic order is undecided, since the lowest states are too close to rank with confidence."], "on_the_method": {"known_error": "We have no test on magnets or on bands as narrow as its electrons', whose masses depend strongly on the functional, and whose real carriers often hop as small polarons."}}, "run_times": {"this_property": ["r²SCAN+rVV10 single point with band energies, 5 runs (4 atoms, 288 k-points, spin-polarised): from 18 s (bands at 109 k-points) to 46 s (bands at 320 k-points) on 16 vCPUs (Intel Xeon), summing to 2.8 min.", "r²SCAN+rVV10 single point with band energies (4 atoms, 288 k-points, bands at 1 k-point, spin-polarised): 26 s on 4 vCPUs (Intel Xeon).", "BoltzTraP2, band interpolation and Boltzmann transport (4 atoms, 7 bands, 623 irreducible k-points): 10 s on 4 vCPUs (AMD EPYC).", "Together these used 47 vCPU-minutes."]}}